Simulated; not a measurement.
{"formula": "C9H6FeO8", "space_group": "P-1", "property": "refractive index and optical absorption", "method": {"name": "r²SCAN+rVV10 by independent particles, moved to HSE06's gap, without excitons, local fields, phonons or spin–orbit coupling", "program": "dft"}, "notes": ["The onsets rest on HSE06's gap, which is too narrow in such crystals, and leave out excitons, which lower a real edge and so take back much of that error, or reverse it. In our two tests, that gap lay 0.3 and 0.4 eV above the measured edge of absorption.", "Coordinates of k are in the reciprocal axes of the conventional cell.", "The remaining notes are on the crystal's structure and ground state.", "In a crystal of molecules, the gap in r²SCAN+rVV10 was typically 35 to 45% narrower than by G₀W₀ in our tests."], "caution": "Some of these results are doubtful; see the notes after them.", "values": {"refractive_index_at_long_wavelengths": 1.74, "electronic_permittivity": 3.03, "refractive_index_at_589_nm": 1.78, "refractive_index_at_589_nm_by_polarisation": {"at 40° from b": 1.72, "at 40° from c": 1.76, "at 53° from b": 1.85}, "birefringence_at_long_wavelengths": 0.114, "birefringence_at_589_nm": 0.126, "abbe_number": 26, "onset_of_direct_absorption_at_1_per_μm_eV": 3.69, "onset_above_band_gap_eV": 0.03, "onset_of_direct_absorption_at_10_per_μm_eV": 4.73, "direct_absorption_at_589_nm_per_μm": 0, "efficiency_of_an_ideal_solar_cell_0.5_μm_thick_by_direct_absorption_percent": 0.5}, "structure": {"cell": {"a": 6.255, "b": 8.768, "c": 10.571, "alpha": 86.94, "beta": 89.04, "gamma": 68.75}, "sites": [["Fe", "2i", 0.159, 0.2203, 0.321], ["H", "2i", 0.0518, 0.8096, 0.0674], ["H", "2i", 0.1286, 0.1616, 0.7961], ["H", "2i", 0.2064, 0.0139, 0.9265], ["H", "2i", 0.401, 0.5658, 0.1118], ["H", "2i", 0.4478, 0.5921, 0.2765], ["H", "2i", 0.4895, 0.2852, 0.8438], ["C", "2i", -0.002, 0.7896, 0.5363], ["C", "2i", 0.0459, 0.8825, 0.7553], ["C", "2i", 0.0641, 0.1008, 0.8719], ["C", "2i", 0.0898, 0.5544, 0.7143], ["C", "2i", 0.2488, 0.5262, 0.8322], ["C", "2i", 0.2597, 0.2362, 0.161], ["C", "2i", 0.3244, 0.3249, 0.3921], ["C", "2i", 0.3807, 0.0223, 0.3498], ["C", "2i", 0.4891, 0.4083, 0.8201], ["O", "2i", 0.072, 0.9831, 0.1817], ["O", "2i", 0.0979, 0.8025, 0.4479], ["O", "2i", 0.11, 0.4344, 0.6579], ["O", "2i", 0.1629, 0.5862, 0.9296], ["O", "2i", 0.2531, 0.834, 0.7462], ["O", "2i", 0.3427, 0.2315, 0.0639], ["O", "2i", 0.4249, 0.3914, 0.4391], ["O", "2i", 0.4749, 0.1005, 0.63]], "relaxed_in": "r²SCAN+rVV10", "starting_structure": "a measured one from the Crystallography Open Database"}, "ground_state": {"method": "r²SCAN+rVV10", "program": "dft", "energy_above_hull_meV_per_atom": 334, "magnetic_order": "none"}, "notes_on_the_results": {"notes": ["The shift to HSE06's gap, of 1.15 eV, is probably set by d or f levels. It would then be false for the other transitions, and this spectrum far from the real one.", "Every transition is moved up by 1.15 eV, which makes the least direct gap 3.69 eV, as in HSE06. The band gap in HSE06 is 3.66 eV, and without phonons nothing is absorbed between the two.", "The transition across r²SCAN+rVV10's least direct gap, at a point near k = (0.31, 0.35, −0.25), is weak: its Kane energy 2|p|²/m is 0.04 eV, as a mean over polarisations. The first transition at that point whose mean Kane energy is 1 eV or more lies 2.51 eV higher.", "Some polarisation reaches 1 per μm at 3.69 eV, but from 3.97 to 4.53 eV none does, and only at 4.69 eV do they all. The first polarisation lies at 49° from b and the last at 19° from a, 71° apart. In between, the strongest absorption falls back to 0.00 per μm, at 4.11 eV.", "Up to 11 eV, the mean ε₂, smoothed by 0.1 eV, has 5 peaks, of which the lowest in energy and the most prominent are 2.7 at 5.4 eV, 2.4 at 6.2 eV, 4.9 at 6.8 eV and 5.0 at 7.4 eV.", "A weaker band lies below the main absorption, and the onset at 1 per μm may be either's.", "If this gap lies between the filled and the empty d levels of Fe, HSE06 may overstate it, since in pyrite it sets such levels over 1 eV farther apart than GW does (Zhang and Jiang, 2021, Front. Chem. 9, 747972). The onsets would then be too high, and the index too low."], "on_the_method": {"known_error": "In our test on pyrite, in which so large a shift was set by d levels, this method put the edge of absorption over 1 eV too high."}}, "run_times": {"this_property": ["HSE06 single point with band energies (48 atoms, 24 k-points, bands at 6 k-points): 47 s on 32 vCPUs (Intel Xeon).", "r²SCAN+rVV10 single point with independent-particle optics (48 atoms, 40 k-points, 241 bands, k·p interpolation between the k-points): 39 s on 16 vCPUs (AMD EPYC).", "r²SCAN+rVV10 single point with independent-particle optics (48 atoms, 40 k-points, 1 k-point for the optics, 80 empty bands): 45 s on 16 vCPUs (Intel Xeon).", "Together these used 47 vCPU-minutes."]}}